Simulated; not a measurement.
{"formula": "FePd5As", "space_group": "P4/mmm", "property": "orbital make-up of the electronic states", "method": {"name": "r²SCAN, with Löwdin's projections of the states", "program": "our DFT code", "known_error": "In our tests on 61 crystals, our DFT code and VASP agreed within 0.05 eV on a centre and 1 point on a share nine times in ten, but another choice of orbitals often changes a share by 10 to 60% of itself, and typically moves a centre by 0.1 eV, or by 0.3 for an early metal's d and 0.7 for a metal's p."}, "notes": ["Our DFT code projects the states on free atoms' orbitals, made orthogonal by Löwdin's method, and our own script averages over energy, so counts and shares are approximate.", "A shell's centre is the mean energy of the middle 80% of its filled states, over all its element's atoms, and its marks are the means around their 10% and 90% points. Its count includes its share of the bonds, so a formally empty shell has one too.", "Energies are from the Fermi level, and states are counted down to −12 eV, or −17 for As 4s and As 4p. A shell may have gaps between its marks, so its centre is a mean and needn't be a level. Weight in a distant band can pull a mark far out, and the centre too.", "Densities of states are of both spins, and are converged to about 5%, except beside narrow peaks and in dips. Those at the Fermi level are averaged over about 0.1 eV, so beside a steep edge they take in its tail.", "The rest of the states lies in shells that aren't named, such as most elements' outer s, or in no orbital, as between the atoms. Most metals' empty p shells aren't projected on, so their neighbours' counts and shares take in part of that weight.", "The remaining notes are on the crystal's structure and ground state.", "r²SCAN can give a metal moments that are too large, or that the real one lacks, and can choose the wrong order."], "values": {"filled_shells": {"Fe 3d": {"electrons_per_atom": 6.3, "centre_eV": -4.2, "lower_mark_eV": -5.5, "upper_mark_eV": -1.3}, "Pd 4d": {"electrons_per_atom": 9.3, "centre_eV": -3.2, "lower_mark_eV": -5.3, "upper_mark_eV": -1.4}, "As 4s": {"electrons_per_atom": 1.6, "centre_eV": -12.32, "lower_mark_eV": -13.1, "upper_mark_eV": -4.8}, "As 4p": {"electrons_per_atom": 3.5, "centre_eV": -4.98, "lower_mark_eV": -6.7, "upper_mark_eV": -1.1}}, "states_at_the_fermi_level_per_eV_per_atom": 0.26, "mean_states_per_eV_per_atom_in_ranges_from_the_fermi_level": {"−1.5 to 0 eV": 0.67, "−0.3 to 0 eV": 0.27, "0 to 0.3 eV": 0.34, "0 to 1.5 eV": 0.67}, "shares_at_the_fermi_level_percent": {"Fe 3d": 43, "Pd 4d": 31, "As 4p": 10, "As 4s": 1, "the rest": 14}, "states_at_the_fermi_level_per_eV_per_atom_of_its_element": {"Fe 3d": 0.78, "Pd 4d": 0.11, "As 4s": 0.025, "As 4p": 0.19}}, "structure": {"cell": {"a": 3.936, "c": 6.92}, "sites": [["Fe", "1a", 0, 0, 0], ["Pd", "1c", 0.5, 0.5, 0], ["Pd", "4i", 0, 0.5, 0.2772], ["As", "1d", 0.5, 0.5, 0.5]], "relaxed_in": "r²SCAN", "starting_structure": "a calculated one from the Open Quantum Materials Database"}, "ground_state": {"method": "r²SCAN", "program": "our DFT code", "energy_above_hull_meV_per_atom": 0, "magnetic_order": "antiferromagnetic"}, "notes_on_the_results": {"notes": ["Within 1.5 eV of the Fermi level the density of states, per eV and atom and averaged over about 0.1 eV, is highest (1.32) at +0.65 eV. It stays above half of that from +0.43 to +0.93 eV. Within 1.5 eV of the Fermi level it is lowest (0.25) at −0.05 eV."]}, "run_times": {"this_property": ["Our DFT code, r²SCAN single point with density of states (14 atoms, 243 k-points, 1,445-point k-mesh for the density of states, spin-polarised): 33 s on 16 vCPUs (AMD EPYC)."]}}